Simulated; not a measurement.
{"formula": "Sb2F13", "space_group": "P-1", "property": "orbital make-up of the electronic states", "method": {"name": "r²SCAN+rVV10, with Löwdin's projections of the states", "program": "our DFT code", "known_error": "In our tests on 61 crystals, our DFT code and VASP agreed within 0.05 eV on a centre and 1 point on a share nine times in ten, but another choice of orbitals often changes a share by 10 to 60% of itself, and typically moves a centre by 0.1 eV, or by 0.3 for an early metal's d and 0.7 for a metal's p."}, "notes": ["Our DFT code projects the states on free atoms' orbitals, made orthogonal by Löwdin's method, and our own script averages over energy, so counts and shares are approximate.", "A shell's centre is the mean energy of the middle 80% of its filled states, over all its element's atoms, and its marks are the means around their 10% and 90% points. Its count includes its share of the bonds, so a formally empty shell has one too.", "What a shell has below the lowest energy that is counted, as in the 2s bands of N, O and F, is left out, so its count can be short.", "Energies are from the Fermi level, and states are counted down to −12 eV, or −17 for Sb 5s. A shell may have gaps between its marks, so its centre is a mean and needn't be a level. Weight in a distant band can pull a mark far out, and the centre too.", "Densities of states are of both spins, and are converged to about 5%, except beside narrow peaks and in dips. Those at the Fermi level are averaged over about 0.1 eV, so beside a steep edge they take in its tail.", "These states are calculated without spin–orbit coupling, which would split Sb 5p.", "The remaining notes are on the crystal's structure and ground state.", "r²SCAN+rVV10 can give a metal moments that are too large, or that the real one lacks, and can choose the wrong order."], "caution": "The crystal's structure or ground state is in some doubt; see the notes after the results.", "structure": {"cell": {"a": 4.911, "b": 6.611, "c": 7.252, "alpha": 69.33, "beta": 83.13, "gamma": 69.59}, "sites": [["Sb", "2i", 0.1522, 0.1239, 0.7236], ["F", "1a", 0, 0, 0], ["F", "2i", 0.1179, 0.8658, 0.6897], ["F", "2i", 0.2403, 0.7107, 0.3467], ["F", "2i", 0.1547, 0.3645, 0.8044], ["F", "2i", 0.2965, 0.2368, 0.473], ["F", "2i", 0.4165, 0.5194, 0.0793], ["F", "2i", 0.5196, 0.9441, 0.8398]], "relaxed_in": "r²SCAN+rVV10", "starting_structure": "a calculated one from the Materials Project"}, "values": {"filled_shells": {"Sb 5s": {"electrons_per_atom": 0.6, "centre_eV": -6.78, "lower_mark_eV": -7.5, "upper_mark_eV": -5.7}, "Sb 5p": {"electrons_per_atom": 0.8, "centre_eV": -3.49, "lower_mark_eV": -4.8, "upper_mark_eV": -2.0}, "F 2p": {"electrons_per_atom": 5.4, "centre_eV": -1.65, "lower_mark_eV": -4.7, "upper_mark_eV": -0.4}}, "states_at_the_fermi_level_per_eV_per_atom": 0.52, "mean_states_per_eV_per_atom_in_ranges_from_the_fermi_level": {"−1.5 to 0 eV": 1.8, "−0.3 to 0 eV": 0.88, "0 to 0.3 eV": 0.22, "0 to 1.5 eV": 0.044}, "shares_at_the_fermi_level_percent": {"F 2p": 100}, "states_at_the_fermi_level_per_eV_per_atom_of_its_element": {"Sb 5s": 0.0, "Sb 5p": 0.002, "F 2p": 0.6}}, "ground_state": {"method": "r²SCAN+rVV10", "program": "our DFT code", "energy_above_hull_meV_per_atom": 50, "magnetic_order": "ferromagnetic"}, "notes_on_the_results": {"notes": ["Within 1.5 eV of the Fermi level the density of states, per eV and atom and averaged over about 0.1 eV, is highest (2.60) at −0.40 eV. It stays above half of that from −1.53 to −0.23 eV, which reaches beyond those 1.5 eV. Within 1.5 eV of the Fermi level it is lowest (0.000) at the upper end of that range.", "The remaining notes are on the crystal's structure and ground state.", "The crystal's relaxation moved far from the starting structure.", "The crystal's carriers and moments are those of holes in its anions' p bands. A functional without exact exchange spreads such holes too far, and so can a hybrid on the same symmetric structure. A real crystal would probably trap them, on single anions or in bonds between two, and not be a magnetic metal. The crystal's molecules are separate and have unpaired electrons, so the run could miss a gap that needs those to stay on their own molecules, or the molecules to distort or pair up."]}, "run_times": {"this_property": ["Our DFT code, r²SCAN+rVV10 single point with density of states (15 atoms, 288 k-points, 1,540-point k-mesh for the density of states, spin-polarised): 2.3 min on 16 vCPUs (AMD EPYC)."]}}